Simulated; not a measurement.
{"formula": "OsTe2", "space_group": "Pnnm", "property": "phonon spectrum", "method": {"name": "harmonic phonons by finite displacements in r²SCAN", "program": "The DFT code for the forces and phonopy 4.13 for the interpolation, with our own scripts for the force constants and sums", "known_error": "In our tests of r²SCAN on insulators without moments, the highest optical frequency at Γ, without any longitudinal shift, was typically 1.3% from the measured one (91 crystals) and the entropy at 298 K 1.2% (62), with nine in ten within about 6 and 4%, but one soft polar mode was 30% too low."}, "notes": ["The force constants are from frozen waves at 12 distinct wavevectors, on a superlattice that is at least 10 Å across.", "The LO–TO splitting is from Born charges and ε∞ found by perturbation theory with r²SCAN.", "The optical frequencies at Γ are without the shift of the longitudinal modes.", "The sums over the modes are given whether or not the crystal survives to each temperature, and leave out anharmonicity and thermal expansion.", "An instability between the calculated wavevectors could be missed, as could a weak one to a uniform strain.", "The Debye temperature is that of a Debye spectrum with the same mean frequency, and can lie far from the usual one, which rests on the sound waves.", "The dispersion's lines are in the reciprocal axes of the conventional cell, and run from Γ up to the wave that doubles the primitive cell. A point with * is interpolated, which is least sure for the lowest branches, and can make a real mode imaginary. At ζ = 0 the longitudinal modes have their shift for that direction.", "Wavevectors q are in the reciprocal axes of the conventional cell.", "The values leave out spin–orbit coupling."], "caution": "The crystal's structure or ground state is in some doubt; see the notes after the results.", "structure": {"cell": {"a": 5.32, "b": 6.436, "c": 4.072}, "sites": [["Os", "2a", 0, 0, 0], ["Te", "4g", 0.2224, 0.367, 0]], "relaxed_in": "r²SCAN", "starting_structure": "a calculated one from the Materials Cloud three-dimensional crystals database, as copied in the data set Massive Atomic Diversity"}, "values": {"has_imaginary_modes": false, "highest_frequency_cm-1": 237, "optical_frequencies_at_gamma_cm-1": [97, 120, 147, 151, 155, 156, 158, 164, 188, 189, 196, 196, 207, 208, 229], "highest_longitudinal_frequency_at_gamma_cm-1": 237, "frequencies_at_zone_boundary_cm-1": {"q = (0, 1/2, 0)": [61, 61, 77, 77, 121, 121, 151, 151, 163, 163, 184, 184, 196, 196, 198, 198, 229, 229], "q = (1/2, 0, 0)": [76, 76, 90, 90, 118, 118, 131, 131, 157, 157, 199, 199, 201, 201, 204, 204, 216, 216], "q = (1/2, 1/2, 0)": [78, 78, 95, 95, 110, 110, 138, 138, 153, 153, 202, 202, 203, 203, 208, 208, 214, 214], "q = (1/2, 0, 1/2)": [91, 91, 111, 111, 146, 146, 164, 164, 165, 165, 174, 174, 187, 187, 199, 199, 202, 202], "q = (0, 0, 1/2)": [100, 100, 118, 118, 138, 138, 160, 160, 172, 172, 178, 178, 184, 184, 195, 195, 208, 208], "q = (0, 1/2, 1/2)": [104, 104, 124, 124, 138, 138, 160, 160, 167, 167, 186, 186, 192, 192, 194, 194, 203, 203], "q = (1/2, 1/2, 1/2)": [107, 107, 117, 117, 122, 122, 151, 151, 176, 176, 186, 186, 186, 186, 194, 194, 210, 210]}, "dispersion_cm-1": {"(ζ, 0, 0)": {"ζ = 0": [0, 0, 0, 97, 120, 151, 155, 156, 158, 159, 168, 188, 189, 196, 207, 208, 220, 229], "ζ = 1/8*": [23, 26, 34, 96, 120, 143, 149, 156, 156, 159, 178, 190, 191, 196, 206, 208, 219, 227], "ζ = 1/4*": [44, 50, 67, 92, 120, 126, 145, 148, 156, 159, 190, 194, 195, 196, 205, 207, 218, 223], "ζ = 3/8*": [62, 72, 86, 94, 110, 122, 137, 139, 156, 159, 197, 198, 199, 199, 202, 206, 216, 219], "ζ = 1/2": [76, 76, 90, 90, 118, 118, 131, 131, 157, 157, 199, 199, 201, 201, 204, 204, 216, 216]}, "(0, ζ, 0)": {"ζ = 0": [0, 0, 0, 97, 121, 147, 155, 156, 159, 159, 164, 188, 189, 196, 196, 207, 229, 237], "ζ = 1/8*": [15, 22, 34, 94, 117, 146, 154, 158, 159, 162, 163, 189, 190, 196, 196, 206, 229, 237], "ζ = 1/4*": [31, 42, 65, 86, 107, 144, 153, 158, 160, 161, 170, 190, 192, 194, 196, 204, 228, 234], "ζ = 3/8*": [46, 61, 75, 87, 102, 137, 151, 153, 162, 163, 178, 189, 194, 195, 197, 201, 228, 231], "ζ = 1/2": [61, 61, 77, 77, 121, 121, 151, 151, 163, 163, 184, 184, 196, 196, 198, 198, 229, 229]}, "(0, 0, ζ)": {"ζ = 0": [0, 0, 0, 97, 120, 147, 151, 155, 156, 159, 164, 188, 189, 196, 196, 208, 229, 230], "ζ = 1/8*": [25, 31, 49, 109, 119, 145, 150, 158, 159, 160, 162, 187, 188, 196, 196, 207, 227, 228], "ζ = 1/4": [51, 63, 94, 119, 135, 142, 148, 148, 164, 165, 166, 182, 188, 194, 195, 203, 220, 223], "ζ = 3/8*": [77, 91, 121, 129, 132, 140, 143, 161, 169, 170, 172, 175, 187, 189, 194, 198, 212, 214], "ζ = 1/2": [100, 100, 118, 118, 138, 138, 160, 160, 172, 172, 178, 178, 184, 184, 195, 195, 208, 208]}}, "density_of_states": {"bin_width_cm-1": 20, "percent_of_modes": [0, 0, 1, 4, 8, 10, 12, 10, 12, 23, 16, 3]}, "mean_frequency_cm-1": 157, "mean_frequency_by_element_cm-1": {"Os": 150, "Te": 161}, "debye_temperature_of_the_mean_frequency_K": 302, "widest_gap_cm-1": 0, "zero_point_energy_meV_per_atom": 29.3, "vibrational_free_energy_meV_per_atom": {"50 K": 29, "100 K": 25, "200 K": 7, "298 K": -23, "600 K": -158, "1000 K": -397}, "vibrational_entropy_J_per_K_mol_atoms": {"50 K": 2.7, "100 K": 10.8, "200 K": 24.5, "298 K": 33.7, "600 K": 50.7, "1000 K": 63.3}, "isochoric_heat_capacity_J_per_K_mol_atoms": {"50 K": 6.7, "100 K": 16.4, "200 K": 22.3, "298 K": 23.7, "600 K": 24.6, "1000 K": 24.8}, "isochoric_specific_heat_at_298_K_J_per_g_K": 0.16, "mean_on_site_force_constant_N_per_m": {"Os": 274, "Te": 210}, "rms_displacement_along_one_axis_at_298_K_Å": {"Os": 0.053, "Te": 0.059}, "rms_displacement_along_one_axis_at_0_K_Å": {"Os": 0.026, "Te": 0.03}, "rms_displacement_by_axis_at_298_K_Å": {"Os": {"a": 0.054, "b": 0.051, "c": 0.054}, "Te": {"a": 0.06, "b": 0.057, "c": 0.059}}}, "ground_state": {"method": "r²SCAN", "program": "dft", "energy_above_hull_meV_per_atom": 0, "magnetic_order": "none"}, "notes_on_the_results": {"notes": ["The zone's boundary is listed only where a wave doubles the cell. The softest mode there has 51% of its kinetic energy on Te and 49% on Os, and moves the atoms mostly along c. Os moves furthest.", "The spectrum has no gap wider than 6 cm⁻¹.", "The remaining notes are on the crystal's structure and ground state.", "Without spin–orbit coupling, a narrow gap in r²SCAN of a compound of Sb, Te, Hg or Tl can be too wide as well as too narrow."]}, "run_times": {"this_property": ["r²SCAN single point, 9 runs (6 atoms, 384 k-points): 17 to 45 s each on 4 vCPUs (AMD EPYC), summing to 5.9 min.", "r²SCAN single point, 34 runs: from 17 s (12 atoms, 192 k-points) to 66 s (24 atoms, 96 k-points) on 16 vCPUs (AMD EPYC), summing to 21 min.", "r²SCAN DFPT permittivity and Born charges with their ground state (6 atoms, 160 k-points, further k-points of its own for the field's response): 24 s on 16 vCPUs (AMD EPYC).", "phonopy, phonon spectrum and thermal properties from given force constants (6 atoms): 2 s on 4 vCPUs (AMD EPYC).", "phonopy, phonon density of states from given force constants (6 atoms): 1 s on 4 vCPUs (AMD EPYC).", "phonopy, phonon dispersion from given force constants (6 atoms): 2 s on 4 vCPUs (AMD EPYC).", "Together these used 6.1 vCPU-hours."]}}